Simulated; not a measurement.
{"formula": "CsGaUBr6", "space_group": "P-31c", "property": "magnetic ground state among collinear orders", "method": {"name": "r²SCAN+U (U = 1 eV on uranium)", "program": "dft", "known_error": "On oxides and halides of Ce and uranium we have tested it on only two measured magnets, which are too few to give its error."}, "notes": ["The moments are spins alone, and a site's is that within a sphere whose radius is about 0.4 of its atom's shortest bond.", "The values with spin–orbit coupling rest on a further run, with no atom moved and the spins started along c. All the others leave it out. A small change in an actinide's spin doesn't show that the coupling matters little.", "The moments on uranium are the spins alone, without the orbital moment, which opposes the spin and is usually as large or larger. The real moments on uranium, and their order, may be quite different, or they may vanish.", "In our tests on UO₂, CeO₂ and CeF₃, the gap in r²SCAN+U was about 1 to 3 eV too narrow (against the measured gaps in Chen and Kaltsoyannis, J. Phys. Chem. C 126, 11426, 2022; Lukens et al., Chemical Science, 2023; and Itoh et al., Journal of Luminescence, 2009).", "With spin–orbit coupling a gap in r²SCAN+U is usually too narrow, so it needn't be nearer the real one than the gap without."], "caution": "Some of these results are doubtful; see the notes after them.", "structure": {"cell": {"a": 7.781, "c": 15.31}, "sites": [["Cs", "2b", 0, 0, 0], ["Ga", "2c", "1/3", "2/3", 0.25], ["U", "2d", "2/3", "1/3", 0.25], ["Br", "12i", 0.0287, 0.3881, 0.6437]], "relaxed_in": "r²SCAN+U (U = 1 eV on uranium)", "starting_structure": "a calculated one from the Alexandria database"}, "values": {"magnetic_order": "ferromagnetic", "kind_of_order_is_decided_in_this_method": false, "net_moment_μB_per_formula_unit": 2.0, "magnetisation_T": 0.058, "site_moments_μB": {"U": 1.98}, "with_spin_orbit": {"sizes_of_spin_moments_μB": {"U": 1.86}, "net_spin_moment_μB_per_formula_unit": 1.9}, "without_it_on_the_same_k_points": {"sizes_of_spin_moments_μB": {"U": 1.98}, "net_spin_moment_μB_per_formula_unit": 2.0}, "list_of_orders": [{"order": "spins opposed in 2/3 of the U–U pairs at 7.78 Å and 2/3 at 8.88 Å", "energy_meV_per_magnetic_atom": -0.1}, {"order": "spins opposed in 2/3 of the U–U pairs at 7.78 Å and half at 8.88 Å", "energy_meV_per_magnetic_atom": -0.1}, {"order": "spins opposed in 2/3 of the U–U pairs at 7.78 Å and 1/3 at 8.88 Å", "energy_meV_per_magnetic_atom": -0.1}, {"order": "parallel spins", "energy_meV_per_magnetic_atom": 0}]}, "ground_state": {"method": "r²SCAN+U", "program": "dft", "energy_above_hull_meV_per_atom": 112}, "notes_on_the_results": {"notes": ["By their coarse meshes of k-points, the list's energies can be several meV off.", "The magnetic order is undecided, since the lowest states are too close to rank with confidence. One of them has opposed spins and no net moment, and the values are for another. The spins lie 7.8 Å or more apart and hardly couple, so they would be paramagnetic at all but the lowest temperatures.", "This is the lowest state found from seven collinear starts. The list's distances and energies, per U, are from rougher runs with fewer k-points, on the structure relaxed from parallel spins. The differences below zero are too small for those runs to tell, and the lowest had no final run. In the rougher runs, an opposed order at −0.1 meV per U has a gap in r²SCAN+U that is 0.07 eV wider than parallel spins'. The list leaves out further states, from 0.0 up.", "The electrons with a U may settle in several states, and this is the lowest that a search found in this cell. A run that starts from free atoms' orbitals, with high parallel spins, ends instead in a metal. That lies 45 meV per atom above the lowest state that a search of the orbitals finds, with both on a starting guess that a learned potential had relaxed and DFT hadn't."]}}